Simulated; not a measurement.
{"formula": "Ti2Pt2In", "space_group": "P4/mbm", "property": "optical response and colour of a metal", "method": {"name": "r²SCAN", "program": "dft", "known_error": "In our tests on 21 metals, its reflectance near 633 nm missed the measured one by 4 percentage points in the median, but by 19 to 28 in copper, TiN and AuAl₂, and in an earlier test by 38 in VN."}, "notes": ["The spectrum is that of independent particles, without local fields or spin–orbit coupling. The free electrons' damping isn't calculated, but taken as 0.1 eV. The transitions between bands are smeared by 0.1 eV, and their lifetimes, which would smooth peaks and dips, are left out.", "A reflectance is a flat surface's at normal incidence, and the colour is that of its mirror reflection in daylight. They and ε are means over polarisations. The film is free-standing and has that mean ε, and the sunlight is AM1.5G. The sphere is far smaller than the wavelength, and a value for a range is a mean over photon energy.", "The lowest plasmon is taken as the first energy at which ε₁ rises through zero with an ε₂ under 2, or under 5 if that zero is sharp. The strongest peak of energy loss can lie far higher. Over 8 eV ε₁ often grazes zero, so the plasmon can be many eV wide, and another zero could have counted. Its energy hasn't been tested against measurement."], "structure": {"cell": {"a": 7.386, "c": 3.135}, "sites": [["Ti", "4g", 0.1659, 0.6659, 0], ["Pt", "4h", 0.3688, 0.8688, 0.5], ["In", "2b", 0, 0, 0.5]], "relaxed_in": "r²SCAN", "starting_structure": "a calculated one from the Alexandria database"}, "values": {"unscreened_plasma_energy_of_free_electrons_eV": 4.06, "least_unscreened_plasma_energy_over_polarisations_eV": 2.79, "polarisation_of_plasmon_and_onset": "along c", "lowest_plasmon_eV": 12.87, "interband_onset_eV": null, "reflectance_percent": {"450 nm": 54, "550 nm": 56, "633 nm": 58, "650 nm": 57}, "permittivity_at_633_nm": {"ε1": 0.84, "ε2": 26}, "interband_ε2": {"0.5 eV": 28, "0.75 eV": 42, "1 eV": 44, "1.25 eV": 35, "1.5 eV": 31, "2 eV": 26, "3 eV": 13, "5 eV": 12}, "colour_CIELAB": {"L*": 80, "a*": 0, "b*": 3, "C*": 3}, "sunlight_absorbed_by_an_opaque_piece_percent": 41, "daylight_through_a_10_nm_film_percent": 19, "width_of_hyperbolic_range_eV": 0.0, "absorption_of_a_small_sphere_in_water_um2_per_um3": {"400 to 700 nm": 14, "700 to 1350 nm": 4.0}, "mean_interband_ε2_from_800_to_2500_nm": 38}, "ground_state": {"method": "r²SCAN", "program": "dft", "energy_above_hull_meV_per_atom": 14, "magnetic_order": "none"}, "notes_on_the_results": {"notes": ["The free electrons' plasma energy is 4.06 eV (2.8 across c and 5.8 along c). The plasmon is given for light polarised along c, where the crystal conducts best. That polarisation's ε₁ first rises through zero at 2.23 eV, but with an ε₂ of 18 that is too damped to count as a plasmon. The lowest zero that is sharp, or has little loss, is the plasmon at 12.87 eV.", "Up to 8 eV, the mean ε₂ of the transitions between bands has local peaks of 47 at 0.9 eV and 17 at 4.2 eV. For light polarised along c, the ε₂ of the transitions between bands is already over 1 at 0.3 eV, the lowest energy that is looked at, so no onset is given. A clear window, in which it stays under 1 just above the plasmon, is looked for only where the plasmon lies under 5 eV.", "At 633 nm, by axis, ε is 2.0 + 29i across c and −1.5 + 21i along c. Depending on the polarisation, it reflects 58% across c and 56% along c, a contrast of 3 points by the unrounded values.", "Between 0.5 and 5 eV, a small sphere of it in water absorbs with its most prominent peak at 3.09 eV, where its cross-section for each volume is 25 μm² per μm³ and ε is −0.01 + 10i for the polarisation that absorbs most. By 5 eV that cross-section has risen further, to 45. The sphere's plasmon needs ε₁ near −3.5 and a small ε₂.", "From 0.38 eV to 2.07 eV, ε₁ is negative for one polarisation and positive for another, and that is the widest of several such stretches. But to count as hyperbolic it has to be larger in size than ε₂ in both, and no such range is 0.05 eV wide. Within that stretch it comes nearest at 0.54 eV, where ε is 31 + 37i across c and −70 + 48i along c.", "The remaining notes are on the crystal's structure and ground state.", "The crystal lies 14 meV per atom above another structure of this formula, one built by analogy with a form of Ti₂Ni₂In, in space group P4_2/mnm."]}, "run_times": {"this_property": ["r²SCAN single point with independent-particle optics (10 atoms, 350 k-points, 175-point k-mesh for the optics, 169 bands, k·p interpolation between the k-points): 97 s on 4 vCPUs (AMD EPYC)."]}}